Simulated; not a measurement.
{"formula": "YScNi2", "space_group": "Amm2", "property": "orbital make-up of the electronic states", "method": {"name": "r²SCAN, with Löwdin's projections of the states", "program": "our DFT code", "known_error": "In our tests on 61 crystals, our DFT code and VASP agreed within 0.05 eV on a centre and 1 point on a share nine times in ten, but another choice of orbitals often changes a share by 10 to 60% of itself, and typically moves a centre by 0.1 eV, or by 0.3 for an early metal's d and 0.7 for a metal's p."}, "notes": ["Our DFT code projects the states on free atoms' orbitals, made orthogonal by Löwdin's method, and our own script averages over energy, so counts and shares are approximate.", "A shell's centre is the mean energy of the middle 80% of its filled states, over all its element's atoms, and its marks are the means around their 10% and 90% points. Its count includes its share of the bonds, so a formally empty shell has one too.", "Energies are from the Fermi level, and states are counted down to −12 eV, or −17 for Y 4d and Sc 3d. A shell may have gaps between its marks, so its centre is a mean and needn't be a level. Weight in a distant band can pull a mark far out, and the centre too.", "Densities of states are of both spins, and are converged to about 5%, except beside narrow peaks and in dips. Those at the Fermi level are averaged over about 0.1 eV, so beside a steep edge they take in its tail.", "The rest of the states lies in shells that aren't named, such as most elements' outer s, or in no orbital, as between the atoms. Most metals' empty p shells aren't projected on, so their neighbours' counts and shares take in part of that weight.", "The d shells of Y and Sc are wide enough to take in part of the neighbours' states, so their weight in the filled states and at the Fermi level can be too high."], "values": {"filled_shells": {"Y 4d": {"electrons_per_atom": 2.3, "centre_eV": -2.11, "lower_mark_eV": -3.7, "upper_mark_eV": -0.3}, "Sc 3d": {"electrons_per_atom": 1.8, "centre_eV": -1.83, "lower_mark_eV": -3.4, "upper_mark_eV": -0.2}, "Ni 3d": {"electrons_per_atom": 8.9, "centre_eV": -1.92, "lower_mark_eV": -2.8, "upper_mark_eV": -1.1}}, "states_at_the_fermi_level_per_eV_per_atom": 0.74, "mean_states_per_eV_per_atom_in_ranges_from_the_fermi_level": {"−1.5 to 0 eV": 1.42, "−0.3 to 0 eV": 0.77, "0 to 0.3 eV": 0.68, "0 to 1.5 eV": 0.95}, "shares_at_the_fermi_level_percent": {"Sc 3d": 29, "Y 4d": 26, "Ni 3d": 23, "the rest": 22}, "states_at_the_fermi_level_per_eV_per_atom_of_its_element": {"Y 4d": 0.78, "Sc 3d": 0.85, "Ni 3d": 0.34}}, "structure": {"cell": {"a": 4.094, "b": 3.602, "c": 9.893}, "sites": [["Y", "2a", 0, 0, 0], ["Sc", "2b", 0.5, 0, 0.2796], ["Ni", "2a", 0, 0, 0.7202], ["Ni", "2b", 0.5, 0, 0.5797]], "relaxed_in": "r²SCAN", "starting_structure": "a calculated one from the Alexandria database"}, "ground_state": {"method": "r²SCAN", "program": "our DFT code", "energy_above_hull_meV_per_atom": 38, "magnetic_order": "none"}, "notes_on_the_results": {"notes": ["Within 1.5 eV of the Fermi level the density of states, per eV and atom and averaged over about 0.1 eV, is highest (3.59) at −1.20 eV. It stays above half of that from −1.68 to −1.02 eV, which reaches beyond those 1.5 eV. Within 1.5 eV of the Fermi level it is lowest (0.29) at −0.75 eV."]}, "run_times": {"this_property": ["Our DFT code, r²SCAN single point with density of states (4 atoms, 1,089 k-points, 5,776-point k-mesh for the density of states): 21 s on 16 vCPUs (AMD EPYC)."]}}